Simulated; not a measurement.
{"formula": "RbV3O8", "space_group": "P2_1/m", "property": "elastic stiffness", "method": {"name": "r²SCAN, from the stresses under strains of about 1% with the atoms relaxed, at 0 K", "program": "dft", "known_error": "In our tests of r²SCAN on semiconductors and insulators without moments, the bulk modulus was typically 6% from the measured one (167 crystals), and the shear modulus 4%, mostly too high (57)."}, "notes": ["The constants are the independent ones, in Voigt's notation, with x along a and y in the plane of a and b.", "The first three moduli are a polycrystal's, as Hill's means of Reuss's and Voigt's bounds, and they give the sound speeds and the Debye temperature. The hydrostatic bulk modulus is a single crystal's, in the limit of zero pressure. The minimum conductivity is Cahill's estimate of what vibrations alone would carry in the same solid fully disordered, at high temperature, and isn't the crystal's.", "An elastically stable crystal can still have unstable vibrations.", "The remaining notes are on the crystal's structure and ground state.", "In our tests on thirteen oxides of pentavalent V, the gap in r²SCAN was from 13% narrower than the measured one to 30% wider, and more often wider."], "caution": "Some of these results are doubtful; see the notes after them.", "values": {"bulk_modulus_GPa": 31.8, "shear_modulus_GPa": 17.0, "young_modulus_GPa": 43.4, "poisson_ratio": 0.27, "elastically_stable": true, "elastic_constants_GPa": {"C11": 94.3, "C12": 33.5, "C13": 10.7, "C22": 73.0, "C23": 4.9, "C33": 53.7, "C44": 3.6, "C55": 12.8, "C66": 43.6, "C15": 7.4, "C25": 5.9, "C35": 6.2, "C46": 1.6}, "density_g_per_cm3": 3.66, "hydrostatic_bulk_modulus_GPa": 28.1, "bulk_modulus_bounds_GPa": [28.1, 35.5], "shear_modulus_bounds_GPa": [10.6, 23.5], "universal_anisotropy_index": 6.3, "bulk_over_shear_modulus": 1.87, "young_moduli_along_x_y_z_GPa": [76.4, 60.2, 50.1], "linear_compressibilities_along_x_y_z_per_TPa": [5.92, 11.2, 18.4], "longitudinal_sound_speed_km_per_s": 3.86, "transverse_sound_speed_km_per_s": 2.16, "mean_sound_speed_km_per_s": 2.4, "debye_temperature_K": 298, "minimum_lattice_thermal_conductivity_W_per_m_K": 0.79}, "structure": {"cell": {"a": 5.01, "b": 8.426, "c": 7.934, "beta": 97.01}, "sites": [["Rb", "2e", 0.0571, 0.25, 0.4391], ["V", "2e", 0.0768, 0.25, 0.9296], ["V", "4f", 0.4386, 0.5548, 0.1814], ["O", "2e", 0.4189, 0.25, 0.749], ["O", "2e", 0.8871, 0.25, 0.0759], ["O", "4f", 0.1138, 0.6006, 0.2237], ["O", "4f", 0.3186, 0.088, 0.9949], ["O", "4f", 0.435, 0.5627, 0.6729]], "relaxed_in": "r²SCAN", "starting_structure": "a calculated one from the Materials Project"}, "ground_state": {"method": "r²SCAN", "program": "dft", "energy_above_hull_meV_per_atom": 0, "magnetic_order": "none"}, "notes_on_the_results": {"notes": ["The crystal is so anisotropic that its polycrystal's shear modulus, and what follows from that, is only a rough guide.", "The remaining notes are on the crystal's structure and ground state.", "Learned potentials relaxed some other structures of this formula and put them higher, and DFT didn't calculate them, so one may still be lower."]}, "run_times": {"this_property": ["r²SCAN relaxation in a fixed cell for the elastic constants, 2 runs (24 atoms, 60 k-points, 7 steps): 4 s each on one H100 GPU.", "r²SCAN relaxation in a fixed cell for the elastic constants, 7 runs (24 atoms, 60 k-points): from 51 s (6 steps) to 2.4 min (7 steps) on 4 vCPUs, summing to 9.4 min.", "Together these used 38 vCPU-minutes and 8 s of an H100."]}}